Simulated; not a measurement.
{"material": "amorphous Y₀.₆Ge₀.₄O₁.₇ on GaN", "family": "amorphous insulators on GaN and silicon carbide", "design": {"channel": "GaN", "host": "Y", "guest": "Ge", "share": 0.4, "nitrogen": 0}, "what": "one cell of amorphous Y₀.₆Ge₀.₄O₁.₇", "formula": "Y24Ge16O68", "method": "Quenched from the melt with the learned potential PET-MAD, which also gave the vibrations, and relaxed with its cell in r²SCAN (our DFT code). The gap with vibrations is from one snapshot, so its difference from the gap at rest is noisy. A gap is at Γ. It passes over one filled level for every 20 anions, and up to as many empty ones that are spread over fewer than ten atoms. The optical permittivity is from r²SCAN in VASP.", "check_against_measurements": {"summary": "Barriers for holes were compared with 18 photoemission values from three groups, mostly of simple oxides on GaN. A change of insulator within one group's values was 0.63 eV off, against 1.03 eV for predicting no change, but among the metal oxides alone it was hardly better than predicting no change. Barriers for electrons failed the same check (1.6 eV off, no better than no change), and oxynitrides, the interface's own dipole and the other properties are unchecked.", "properties": {"barrier for holes": {"bar": "missed, with an error in a change of 0.63 eV, where 0.5 was allowed and predicting no change gives 1.03", "least_change_taken_as_resolved": "0.65 eV"}}, "failed": {"barrier for electrons": "an error in a change of 1.63 eV, against a bar of 0.50 and 1.60 for predicting no change"}}, "known_limit": "Against 12 measured cases on GaN and SiC, ten of this method's conduction edges were within about 0.8 eV, as often high as low. MgO's was about 3 eV too low, and that of an oxide of Al and Ti 1.5 eV too high. So a change in the barrier for electrons between insulators was no better than predicting none.", "caveats": ["By our own rule, a cell is partly crystallised if its cations' strongest Bragg peak is over half a perfect crystal's. Glassy ones have 0.15 to 0.4 of it, and some lie between.", "The hybrid's gaps of these glasses can miss those of real films by about 2 eV either way. Silica's is 9.9 eV against a measured 8.9 (Afanas'ev and Stesmans, 2000), and MgO's barriers on GaN are 2.3 eV for holes and 0.1 for electrons, against a measured 1.2 and 2.8 (Supardan and colleagues, 2019)."], "quench_ps": 14.4, "partly_crystallised": false, "density_g_cm3": 4.744, "optical_permittivity_zz": 3.389, "gap_ev": {"r2scan": 4.1, "hse06": 5.195, "dielectric_dependent_pbe0": 6.377, "dielectric_dependent_pbe0_with_vibrations": 5.926}, "cations": {"Ge": {"anions_around": 4.125, "median_bond_angstrom": 1.766}, "Y": {"anions_around": 6.542, "median_bond_angstrom": 2.327}}, "largest_force_left_ev_angstrom": 0.05, "structure_from_learned_potential": {"lattice_angstrom": [[11.543, 0.0, 0.0], [0.0, 11.543, 0.0], [0.0, 0.0, 11.543]], "sites_fractional": [["O", 0.8058, 0.7367, 0.0983], ["Ge", 0.4796, 0.1731, 0.0386], ["O", 0.088, 0.6403, 0.0888], ["O", 0.2212, 0.9971, 0.7598], ["Y", 0.8902, 0.0962, 0.1281], ["Ge", 0.4585, 0.2405, 0.5184], ["O", 0.5749, 0.4879, 0.0715], ["O", 0.0974, 0.8579, 0.474], ["Ge", 0.8289, 0.8685, 0.014], ["O", 0.8107, 0.027, 0.8589], ["O", 0.749, 0.2532, 0.7646], ["Y", 0.7281, 0.3661, 0.0643], ["Y", 0.6358, 0.8871, 0.8048], ["O", 0.0222, 0.0089, 0.2688], ["O", 0.877, 0.3037, 0.5096], ["O", 0.8787, 0.9934, 0.4752], ["Y", 0.5869, 0.9142, 0.1746], ["Y", 0.0576, 0.6678, 0.4407], ["O", 0.4255, 0.2053, 0.3718], ["O", 0.4275, 0.862, 0.7684], ["O", 0.0963, 0.2867, 0.3444], ["O", 0.6879, 0.364, 0.2548], ["O", 0.6708, 0.4952, 0.4758], ["O", 0.3991, 0.8794, 0.2447], ["O", 0.9135, 0.3625, 0.1314], ["Ge", 0.5391, 0.5934, 0.7423], ["Y", 0.1652, 0.8289, 0.653], ["O", 0.5752, 0.0043, 0.3723], ["O", 0.0162, 0.6874, 0.6256], ["O", 0.1055, 0.0918, 0.4508], ["O", 0.3811, 0.2851, 0.0738], ["O", 0.8164, 0.17, 0.2788], ["O", 0.9919, 0.0999, 0.6996], ["Y", 0.7169, 0.9019, 0.478], ["Y", 0.8541, 0.7156, 0.7076], ["Y", 0.216, 0.0446, 0.0589], ["O", 0.0067, 0.4042, 0.8617], ["O", 0.2242, 0.8703, 0.0116], ["O", 0.3838, 0.2615, 0.7865], ["O", 0.7861, 0.7956, 0.8907], ["Y", 0.4051, 0.0754, 0.7678], ["O", 0.7256, 0.8515, 0.2936], ["Ge", 0.4455, 0.8094, 0.6222], ["Y", 0.1294, 0.5643, 0.7281], ["O", 0.4431, 0.6651, 0.3727], ["O", 0.2566, 0.1022, 0.2548], ["O", 0.3875, 0.0704, 0.9727], ["O", 0.7853, 0.7181, 0.5176], ["Y", 0.0646, 0.3387, 0.0307], ["Ge", 0.1933, 0.5812, 0.1743], ["O", 0.4099, 0.4389, 0.3243], ["Y", 0.3859, 0.0081, 0.3982], ["Y", 0.0506, 0.2604, 0.5443], ["Ge", 0.7842, 0.5871, 0.4442], ["O", 0.4533, 0.6528, 0.6267], ["O", 0.9544, 0.7661, 0.3111], ["Y", 0.5727, 0.5182, 0.2708], ["Y", 0.0718, 0.7698, 0.952], ["O", 0.5549, 0.7073, 0.1755], ["Ge", 0.0107, 0.9659, 0.4182], ["O", 0.1184, 0.1544, 0.9241], ["O", 0.5794, 0.2585, 0.9569], ["Y", 0.6339, 0.1851, 0.3239], ["Y", 0.7284, 0.3654, 0.6215], ["O", 0.1656, 0.4139, 0.6027], ["O", 0.9691, 0.9194, 0.0323], ["O", 0.7784, 0.5095, 0.9489], ["Y", 0.4477, 0.4078, 0.9097], ["Ge", 0.7129, 0.1578, 0.8711], ["O", 0.59, 0.071, 0.828], ["O", 0.378, 0.3609, 0.5696], ["Ge", 0.822, 0.7446, 0.2503], ["O", 0.1934, 0.5845, 0.3272], ["O", 0.4113, 0.1092, 0.5781], ["O", 0.2067, 0.7212, 0.8175], ["Y", 0.3347, 0.5453, 0.474], ["Ge", 0.4162, 0.7286, 0.2394], ["Y", 0.364, 0.7734, 0.9296], ["Ge", 0.2803, 0.3432, 0.6978], ["Ge", 0.1103, 0.1394, 0.2939], ["Ge", 0.1249, 0.111, 0.7809], ["O", 0.2804, 0.4561, 0.8027], ["O", 0.5795, 0.8716, 0.606], ["O", 0.9217, 0.5259, 0.4217], ["O", 0.3256, 0.6589, 0.1349], ["Ge", 0.8999, 0.9823, 0.7441], ["O", 0.6531, 0.6865, 0.7704], ["O", 0.7445, 0.9721, 0.0826], ["Y", 0.8802, 0.3512, 0.3195], ["O", 0.7904, 0.1978, 0.9989], ["O", 0.2193, 0.654, 0.569], ["O", 0.0011, 0.8737, 0.7756], ["O", 0.973, 0.6317, 0.8495], ["Ge", 0.8909, 0.5005, 0.8488], ["O", 0.3381, 0.8723, 0.5395], ["O", 0.792, 0.9058, 0.6692], ["O", 0.4675, 0.6071, 0.8821], ["O", 0.5488, 0.1118, 0.1576], ["Y", 0.3071, 0.3121, 0.2482], ["O", 0.8343, 0.5104, 0.7071], ["O", 0.5622, 0.4461, 0.7412], ["Y", 0.6405, 0.6537, 0.9941], ["O", 0.1802, 0.2199, 0.6895], ["O", 0.7526, 0.6128, 0.2916], ["O", 0.5495, 0.83, 0.9785], ["O", 0.078, 0.1735, 0.1386], ["O", 0.6079, 0.2531, 0.5108], ["O", 0.2013, 0.4332, 0.1327]]}, "structure_after_r2scan": {"lattice_angstrom": [[11.547, -0.078, -0.067], [-0.078, 11.762, -0.145], [-0.067, -0.145, 11.3]], "sites_fractional": [["O", 0.8088, 0.7356, 0.0961], ["Ge", 0.4775, 0.1747, 0.0406], ["O", 0.0894, 0.6395, 0.0905], ["O", 0.2233, 0.0054, 0.7546], ["Y", 0.8907, 0.0985, 0.1268], ["Ge", 0.4578, 0.2409, 0.5172], ["O", 0.5732, 0.4859, 0.0673], ["O", 0.0944, 0.8632, 0.478], ["Ge", 0.8336, 0.8667, 0.0185], ["O", 0.8209, 0.0324, 0.859], ["O", 0.7508, 0.2577, 0.7688], ["Y", 0.7252, 0.3654, 0.0566], ["Y", 0.6351, 0.8835, 0.8056], ["O", 0.0183, 0.0099, 0.2704], ["O", 0.8746, 0.3103, 0.5091], ["O", 0.876, 0.9932, 0.4777], ["Y", 0.5864, 0.9144, 0.1715], ["Y", 0.0574, 0.6727, 0.4381], ["O", 0.4278, 0.2049, 0.3665], ["O", 0.4245, 0.8594, 0.7684], ["O", 0.107, 0.2847, 0.3473], ["O", 0.6852, 0.3612, 0.2501], ["O", 0.6737, 0.4928, 0.4733], ["O", 0.404, 0.8722, 0.2469], ["O", 0.913, 0.3586, 0.1266], ["Ge", 0.5355, 0.593, 0.7436], ["Y", 0.168, 0.8298, 0.6572], ["O", 0.5783, 0.0068, 0.3731], ["O", 0.0179, 0.688, 0.6261], ["O", 0.1022, 0.0958, 0.4557], ["O", 0.3755, 0.2793, 0.0792], ["O", 0.8191, 0.1745, 0.2798], ["O", 0.9924, 0.0954, 0.6942], ["Y", 0.7151, 0.901, 0.4786], ["Y", 0.8553, 0.7161, 0.7088], ["Y", 0.2143, 0.0466, 0.0552], ["O", 0.0059, 0.4096, 0.8611], ["O", 0.228, 0.873, 0.0146], ["O", 0.3799, 0.2609, 0.7853], ["O", 0.7889, 0.8005, 0.8882], ["Y", 0.4084, 0.0771, 0.7667], ["O", 0.7189, 0.8441, 0.2937], ["Ge", 0.4431, 0.8049, 0.6191], ["Y", 0.1312, 0.5678, 0.7277], ["O", 0.444, 0.6604, 0.3755], ["O", 0.2549, 0.0951, 0.2557], ["O", 0.3871, 0.0711, 0.9693], ["O", 0.7852, 0.7169, 0.5166], ["Y", 0.0647, 0.334, 0.0261], ["Ge", 0.195, 0.5774, 0.1724], ["O", 0.4076, 0.4378, 0.3253], ["Y", 0.3879, 0.0076, 0.3963], ["Y", 0.0484, 0.2685, 0.5412], ["Ge", 0.7857, 0.5859, 0.4435], ["O", 0.4509, 0.6507, 0.6258], ["O", 0.9512, 0.7673, 0.3115], ["Y", 0.5698, 0.5134, 0.2701], ["Y", 0.0748, 0.7704, 0.96], ["O", 0.5553, 0.7012, 0.1732], ["Ge", 0.0095, 0.9699, 0.4226], ["O", 0.1162, 0.1566, 0.9222], ["O", 0.5709, 0.2608, 0.9571], ["Y", 0.6362, 0.1839, 0.3238], ["Y", 0.7277, 0.369, 0.624], ["O", 0.1693, 0.4192, 0.5986], ["O", 0.9738, 0.9194, 0.0355], ["O", 0.78, 0.5128, 0.9516], ["Y", 0.4459, 0.4081, 0.9139], ["Ge", 0.7195, 0.1529, 0.8655], ["O", 0.5961, 0.0677, 0.8232], ["O", 0.376, 0.3584, 0.5671], ["Ge", 0.8179, 0.7417, 0.2519], ["O", 0.1923, 0.5825, 0.3283], ["O", 0.4115, 0.1115, 0.5753], ["O", 0.2074, 0.7219, 0.8219], ["Y", 0.3304, 0.5436, 0.476], ["Ge", 0.4203, 0.7245, 0.2417], ["Y", 0.3655, 0.7735, 0.934], ["Ge", 0.2795, 0.3447, 0.6971], ["Ge", 0.111, 0.1367, 0.2962], ["Ge", 0.1256, 0.1149, 0.7749], ["O", 0.2805, 0.4565, 0.8056], ["O", 0.5792, 0.8638, 0.6056], ["O", 0.9236, 0.529, 0.4196], ["O", 0.3259, 0.6559, 0.1341], ["Ge", 0.9043, 0.9793, 0.7419], ["O", 0.6513, 0.6849, 0.7735], ["O", 0.7493, 0.9689, 0.087], ["Y", 0.8739, 0.3558, 0.3165], ["O", 0.781, 0.194, 0.0038], ["O", 0.2201, 0.6591, 0.57], ["O", 0.005, 0.8748, 0.7758], ["O", 0.9746, 0.6352, 0.852], ["Ge", 0.893, 0.506, 0.8515], ["O", 0.3399, 0.8717, 0.5351], ["O", 0.7921, 0.9018, 0.6704], ["O", 0.4652, 0.6082, 0.885], ["O", 0.5496, 0.1083, 0.1556], ["Y", 0.3006, 0.3103, 0.2532], ["O", 0.8342, 0.5146, 0.707], ["O", 0.5599, 0.4486, 0.7408], ["Y", 0.6407, 0.6518, 0.994], ["O", 0.1715, 0.2296, 0.69], ["O", 0.752, 0.609, 0.2874], ["O", 0.5528, 0.8309, 0.9814], ["O", 0.0786, 0.1733, 0.1403], ["O", 0.6073, 0.255, 0.5135], ["O", 0.2017, 0.4321, 0.1286]]}, "run_times": ["r²SCAN and HSE06 on the channel's crystal in our DFT code (4 atoms): 11 s on 16 vCPUs (Intel Xeon).", "melt, quench and vibrations of the glass with PET-MAD, 6 runs (108 atoms): 858 to 2,234 s each on 4 vCPUs (AMD EPYC, Intel Xeon).", "r²SCAN relaxation of the glass in our DFT code, 6 runs (108 atoms): 226 to 385 s each on 16 vCPUs (AMD EPYC, Intel Xeon).", "levels of the glass in our DFT code, once with HSE06 and twice with dielectric-dependent PBE0, 6 runs (108 atoms): 315 to 548 s each on 16 vCPUs (AMD EPYC).", "melt and quench of the insulator on the channel with PET-MAD, 10 runs (285 atoms): 666 to 1,454 s each on 16 vCPUs (AMD EPYC, Intel Xeon).", "r²SCAN relaxation of the stack in our DFT code, 10 runs (375 atoms): 498 to 761 s each on 16 vCPUs (AMD EPYC, Intel Xeon)."]}